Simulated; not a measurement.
{"formula": "Ba2Hf3O8", "space_group": "C2/m", "property": "elastic stiffness", "method": {"name": "r²SCAN, from the stresses under strains of about 1% with the atoms relaxed, at 0 K", "program": "dft", "known_error": "In our tests of r²SCAN on semiconductors and insulators without moments, the bulk modulus was typically 6% from the measured one (167 crystals), and the shear modulus 4%, mostly too high (57)."}, "notes": ["The constants are the independent ones, in Voigt's notation, with x along a and y in the plane of a and b.", "The first three moduli are a polycrystal's, as Hill's means of Reuss's and Voigt's bounds, and they give the sound speeds and the Debye temperature. The hydrostatic bulk modulus is a single crystal's, in the limit of zero pressure. The minimum conductivity is Cahill's estimate of what vibrations alone would carry in the same solid fully disordered, at high temperature, and isn't the crystal's.", "An elastically stable crystal can still have unstable vibrations.", "The values leave out spin–orbit coupling.", "The remaining notes are on the crystal's structure and ground state.", "The gap in r²SCAN is typically 20 to 30% too narrow, by our tests."], "values": {"bulk_modulus_GPa": 112, "shear_modulus_GPa": 42.3, "young_modulus_GPa": 113, "poisson_ratio": 0.33, "elastically_stable": true, "elastic_constants_GPa": {"C11": 146, "C12": 59.8, "C13": 81.8, "C22": 212, "C23": 99.3, "C33": 193, "C44": 54.5, "C55": 53.1, "C66": 20.0, "C15": -1.0, "C25": -2.0, "C35": -19.0, "C46": -1.7}, "density_g_per_cm3": 7.31, "hydrostatic_bulk_modulus_GPa": 109, "bulk_modulus_bounds_GPa": [109, 115], "shear_modulus_bounds_GPa": [38.4, 46.2], "universal_anisotropy_index": 1.1, "bulk_over_shear_modulus": 2.64, "young_moduli_along_x_y_z_GPa": [109, 157, 118], "linear_compressibilities_along_x_y_z_per_TPa": [4.7, 2.45, 2.02], "longitudinal_sound_speed_km_per_s": 4.8, "transverse_sound_speed_km_per_s": 2.41, "mean_sound_speed_km_per_s": 2.7, "debye_temperature_K": 316, "minimum_lattice_thermal_conductivity_W_per_m_K": 0.83}, "structure": {"cell": {"a": 12.556, "b": 6.561, "c": 5.521, "beta": 110.33}, "sites": [["Ba", "4i", 0.2811, 0, 0.8343], ["Hf", "2a", 0, 0, 0], ["Hf", "4h", 0, 0.2616, 0.5], ["O", "4i", 0.0907, 0, 0.402], ["O", "4i", 0.3995, 0, 0.5268], ["O", "8j", 0.0947, 0.2153, 0.8855]], "relaxed_in": "r²SCAN", "starting_structure": "a calculated one from the Alexandria database"}, "ground_state": {"method": "r²SCAN", "program": "dft", "energy_above_hull_meV_per_atom": 104, "magnetic_order": "none"}, "run_times": {"this_property": ["r²SCAN relaxation in a fixed cell for the elastic constants, 6 runs (13 atoms, 100 k-points): from 23 s to 1.9 min (both of those: 5 steps) on 4 vCPUs, summing to 4.9 min.", "r²SCAN relaxation in a fixed cell for the elastic constants (13 atoms, 100 k-points, 5 steps): 4 s on one H100 GPU.", "r²SCAN relaxation in a fixed cell for the elastic constants, 2 runs (13 atoms, 100 k-points, 5 steps): 12 to 16 s each on 16 vCPUs (AMD EPYC).", "Together these used 27 vCPU-minutes and 4 s of an H100."]}}